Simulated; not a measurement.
{"material": "amorphous Sc₀.₇Zr₀.₃O₁.₂N₀.₃ on GaN", "family": "amorphous insulators on GaN and silicon carbide", "design": {"channel": "GaN", "host": "Sc", "guest": "Zr", "share": 0.3, "nitrogen": 0.2}, "what": "one cell of amorphous Sc₀.₇Zr₀.₃O₁.₂N₀.₃", "formula": "Sc28Zr12N12O48", "method": "Quenched from the melt with the learned potential PET-MAD, which also gave the vibrations, and relaxed with its cell in r²SCAN (our DFT code). The gap with vibrations is from one snapshot, so its difference from the gap at rest is noisy. A gap is at Γ. It passes over one filled level for every 20 anions, and up to as many empty ones that are spread over fewer than ten atoms. The optical permittivity is from r²SCAN in VASP.", "check_against_measurements": {"summary": "Barriers for holes were compared with 18 photoemission values from three groups, mostly of simple oxides on GaN. A change of insulator within one group's values was 0.63 eV off, against 1.03 eV for predicting no change, but among the metal oxides alone it was hardly better than predicting no change. Barriers for electrons failed the same check (1.6 eV off, no better than no change), and oxynitrides, the interface's own dipole and the other properties are unchecked.", "properties": {"barrier for holes": {"bar": "missed, with an error in a change of 0.63 eV, where 0.5 was allowed and predicting no change gives 1.03", "least_change_taken_as_resolved": "0.65 eV"}}, "failed": {"barrier for electrons": "an error in a change of 1.63 eV, against a bar of 0.50 and 1.60 for predicting no change"}}, "known_limit": "Against 12 measured cases on GaN and SiC, ten of this method's conduction edges were within about 0.8 eV, as often high as low. MgO's was about 3 eV too low, and that of an oxide of Al and Ti 1.5 eV too high. So a change in the barrier for electrons between insulators was no better than predicting none.", "caveats": ["By our own rule, a cell is partly crystallised if its cations' strongest Bragg peak is over half a perfect crystal's. Glassy ones have 0.15 to 0.4 of it, and some lie between.", "The hybrid's gaps of these glasses can miss those of real films by about 2 eV either way. Silica's is 9.9 eV against a measured 8.9 (Afanas'ev and Stesmans, 2000), and MgO's barriers on GaN are 2.3 eV for holes and 0.1 for electrons, against a measured 1.2 and 2.8 (Supardan and colleagues, 2019)."], "quench_ps": 13.8, "partly_crystallised": true, "density_g_cm3": 4.273, "optical_permittivity_zz": 5.001, "gap_ev": {"r2scan": 3.266, "hse06": 4.159, "dielectric_dependent_pbe0": 4.507, "dielectric_dependent_pbe0_with_vibrations": 4.453}, "cations": {"Sc": {"anions_around": 5.821, "median_bond_angstrom": 2.115}, "Zr": {"anions_around": 6.0, "median_bond_angstrom": 2.142}}, "largest_force_left_ev_angstrom": 0.028, "structure_from_learned_potential": {"lattice_angstrom": [[10.8, 0.0, 0.0], [0.0, 10.8, 0.0], [0.0, 0.0, 10.8]], "sites_fractional": [["Sc", 0.1795, 0.8842, 0.7604], ["Sc", 0.0665, 0.7649, 0.2066], ["Sc", 0.0484, 0.6012, 0.6886], ["Zr", 0.1949, 0.5813, 0.9395], ["Sc", 0.5184, 0.1928, 0.0804], ["O", 0.6727, 0.9568, 0.1222], ["N", 0.7399, 0.9363, 0.8802], ["Sc", 0.8238, 0.3373, 0.9432], ["O", 0.4242, 0.061, 0.6928], ["O", 0.3443, 0.346, 0.2805], ["O", 0.4799, 0.0981, 0.928], ["N", 0.3921, 0.0764, 0.1689], ["O", 0.672, 0.404, 0.8439], ["Sc", 0.3242, 0.4361, 0.6809], ["O", 0.6966, 0.225, 0.0394], ["O", 0.4412, 0.3334, 0.7933], ["O", 0.247, 0.9997, 0.8919], ["O", 0.1917, 0.668, 0.3324], ["Zr", 0.7263, 0.5837, 0.1872], ["N", 0.939, 0.5711, 0.3018], ["Zr", 0.8681, 0.6738, 0.454], ["O", 0.7059, 0.4102, 0.5941], ["Sc", 0.4501, 0.4791, 0.206], ["N", 0.2239, 0.8663, 0.1472], ["Sc", 0.0157, 0.9179, 0.5002], ["O", 0.7156, 0.6396, 0.563], ["Sc", 0.8038, 0.8594, 0.2251], ["Sc", 0.5799, 0.0148, 0.796], ["O", 0.8927, 0.6562, 0.7911], ["O", 0.197, 0.231, 0.9407], ["O", 0.3172, 0.5848, 0.1056], ["O", 0.0131, 0.4045, 0.9702], ["O", 0.6169, 0.6487, 0.8372], ["Zr", 0.0609, 0.2961, 0.8103], ["N", 0.0124, 0.9326, 0.8354], ["Sc", 0.7387, 0.2827, 0.2422], ["Sc", 0.3745, 0.9487, 0.0203], ["Zr", 0.0904, 0.4933, 0.3919], ["O", 0.2279, 0.2613, 0.6872], ["O", 0.1736, 0.9801, 0.5962], ["Sc", 0.5973, 0.2971, 0.6901], ["O", 0.4865, 0.8229, 0.1214], ["O", 0.4407, 0.6113, 0.3501], ["O", 0.9473, 0.8271, 0.3459], ["O", 0.1042, 0.3827, 0.2226], ["Sc", 0.2424, 0.2849, 0.1221], ["Sc", 0.4561, 0.7045, 0.7535], ["Sc", 0.2407, 0.0201, 0.2706], ["O", 0.3729, 0.5678, 0.8446], ["O", 0.1589, 0.4673, 0.7852], ["Sc", 0.0139, 0.2043, 0.2908], ["O", 0.901, 0.402, 0.757], ["N", 0.2972, 0.1259, 0.4351], ["Sc", 0.335, 0.1713, 0.8199], ["N", 0.0568, 0.6553, 0.0544], ["O", 0.476, 0.3438, 0.5371], ["O", 0.7106, 0.9531, 0.3561], ["O", 0.586, 0.1842, 0.2646], ["O", 0.0193, 0.743, 0.5645], ["Sc", 0.7532, 0.549, 0.7328], ["Sc", 0.8043, 0.067, 0.0391], ["Zr", 0.4417, 0.2316, 0.3918], ["N", 0.9847, 0.1865, 0.6632], ["O", 0.4504, 0.5793, 0.6059], ["O", 0.2081, 0.534, 0.5485], ["O", 0.8557, 0.9642, 0.575], ["Sc", 0.5428, 0.9754, 0.2685], ["Zr", 0.8779, 0.0499, 0.7584], ["Sc", 0.1387, 0.1698, 0.5464], ["Zr", 0.6427, 0.8025, 0.9779], ["O", 0.7235, 0.7083, 0.3236], ["N", 0.1416, 0.7125, 0.8255], ["O", 0.4803, 0.8556, 0.868], ["O", 0.5717, 0.5627, 0.0838], ["N", 0.9268, 0.1656, 0.9161], ["O", 0.1361, 0.1384, 0.1624], ["O", 0.87, 0.1609, 0.1936], ["O", 0.6241, 0.441, 0.3063], ["O", 0.5323, 0.0617, 0.4633], ["Sc", 0.9862, 0.4926, 0.1254], ["Sc", 0.3231, 0.6693, 0.4894], ["Sc", 0.8882, 0.3319, 0.5733], ["Zr", 0.3455, 0.7383, 0.2151], ["N", 0.6921, 0.1309, 0.6836], ["O", 0.3784, 0.8732, 0.367], ["O", 0.8098, 0.4233, 0.1196], ["O", 0.9514, 0.919, 0.0897], ["N", 0.7909, 0.7179, 0.0694], ["O", 0.0651, 0.0586, 0.3873], ["Sc", 0.5861, 0.5187, 0.4839], ["Sc", 0.0808, 0.0457, 0.9881], ["O", 0.8054, 0.2306, 0.4227], ["Sc", 0.5174, 0.4738, 0.9235], ["Zr", 0.7267, 0.0756, 0.4951], ["Zr", 0.3686, 0.9802, 0.5354], ["Zr", 0.9536, 0.7714, 0.9288], ["O", 0.3444, 0.8036, 0.6267], ["O", 0.0529, 0.3131, 0.4492], ["O", 0.9525, 0.5146, 0.5388], ["O", 0.4271, 0.3523, 0.0532]]}, "structure_after_r2scan": {"lattice_angstrom": [[10.957, -0.193, 0.057], [-0.193, 10.875, -0.154], [0.057, -0.154, 10.733]], "sites_fractional": [["Sc", 0.1743, 0.8838, 0.7609], ["Sc", 0.0746, 0.7428, 0.2263], ["Sc", 0.0402, 0.6078, 0.6952], ["Zr", 0.1937, 0.5862, 0.946], ["Sc", 0.5072, 0.1985, 0.0901], ["O", 0.6783, 0.9512, 0.1238], ["N", 0.7329, 0.9517, 0.8791], ["Sc", 0.7957, 0.3272, 0.9281], ["O", 0.4216, 0.0642, 0.6942], ["O", 0.3583, 0.329, 0.2637], ["O", 0.4718, 0.1056, 0.9322], ["N", 0.4022, 0.0634, 0.179], ["O", 0.6587, 0.4077, 0.8386], ["Sc", 0.3113, 0.4429, 0.6832], ["O", 0.6879, 0.2221, 0.0451], ["O", 0.4335, 0.3394, 0.7825], ["O", 0.2444, 0.9897, 0.9003], ["O", 0.1987, 0.6584, 0.3374], ["Zr", 0.7334, 0.5822, 0.1675], ["N", 0.9511, 0.5694, 0.3006], ["Zr", 0.8689, 0.6682, 0.4496], ["O", 0.708, 0.413, 0.5964], ["Sc", 0.4525, 0.4784, 0.2026], ["N", 0.2261, 0.8561, 0.1592], ["Sc", 0.01, 0.9186, 0.503], ["O", 0.7159, 0.6379, 0.558], ["Sc", 0.8107, 0.8588, 0.221], ["Sc", 0.5749, 0.025, 0.8001], ["O", 0.8867, 0.6594, 0.7946], ["O", 0.1868, 0.2118, 0.9299], ["O", 0.3202, 0.5813, 0.1065], ["O", 0.1179, 0.4174, 0.0024], ["O", 0.6101, 0.6527, 0.8318], ["Zr", 0.06, 0.2969, 0.8123], ["N", 0.007, 0.9372, 0.8312], ["Sc", 0.7399, 0.2858, 0.2436], ["Sc", 0.3734, 0.9448, 0.0217], ["Zr", 0.0901, 0.489, 0.403], ["O", 0.2249, 0.2643, 0.6889], ["O", 0.1708, 0.9769, 0.5947], ["Sc", 0.5897, 0.3, 0.6806], ["O", 0.4868, 0.8207, 0.1186], ["O", 0.4451, 0.6023, 0.348], ["O", 0.9502, 0.8239, 0.3449], ["O", 0.1055, 0.3791, 0.2397], ["Sc", 0.2272, 0.3066, 0.1047], ["Sc", 0.4545, 0.7074, 0.752], ["Sc", 0.2356, 0.0249, 0.2652], ["O", 0.3645, 0.5727, 0.8408], ["O", 0.1476, 0.4745, 0.7779], ["Sc", 0.0173, 0.2032, 0.2947], ["O", 0.9016, 0.4013, 0.781], ["N", 0.2969, 0.1179, 0.4359], ["Sc", 0.3337, 0.1751, 0.8196], ["N", 0.0476, 0.6526, 0.0592], ["O", 0.4859, 0.3426, 0.5217], ["O", 0.7159, 0.9521, 0.3549], ["O", 0.594, 0.1796, 0.2685], ["O", 0.0104, 0.7432, 0.5638], ["Sc", 0.7432, 0.558, 0.7332], ["Sc", 0.8035, 0.071, 0.0439], ["Zr", 0.442, 0.2213, 0.3837], ["N", 0.9845, 0.1889, 0.6664], ["O", 0.452, 0.5795, 0.6034], ["O", 0.2113, 0.535, 0.5483], ["O", 0.8515, 0.9699, 0.5752], ["Sc", 0.5482, 0.969, 0.2689], ["Zr", 0.8745, 0.0502, 0.7615], ["Sc", 0.1382, 0.1676, 0.5481], ["Zr", 0.6423, 0.8136, 0.9757], ["O", 0.7354, 0.7015, 0.3117], ["N", 0.1311, 0.7175, 0.8307], ["O", 0.4834, 0.8612, 0.8678], ["O", 0.575, 0.5528, 0.078], ["N", 0.9241, 0.176, 0.9201], ["O", 0.1419, 0.1438, 0.1606], ["O", 0.8733, 0.1749, 0.1933], ["O", 0.6339, 0.4428, 0.295], ["O", 0.5316, 0.0562, 0.4631], ["Sc", 0.9974, 0.4825, 0.1286], ["Sc", 0.3322, 0.6682, 0.4886], ["Sc", 0.8848, 0.3298, 0.5816], ["Zr", 0.3507, 0.7371, 0.2189], ["N", 0.6916, 0.1415, 0.6869], ["O", 0.3908, 0.8544, 0.3793], ["O", 0.823, 0.4266, 0.0954], ["O", 0.9435, 0.9339, 0.0834], ["N", 0.7869, 0.7254, 0.0571], ["O", 0.0628, 0.0573, 0.3877], ["Sc", 0.5861, 0.514, 0.4783], ["Sc", 0.0776, 0.0533, 0.9838], ["O", 0.8049, 0.2311, 0.4278], ["Sc", 0.5038, 0.4744, 0.9161], ["Zr", 0.7239, 0.0766, 0.4958], ["Zr", 0.3657, 0.9763, 0.5356], ["Zr", 0.9555, 0.7739, 0.9356], ["O", 0.3419, 0.8031, 0.6317], ["O", 0.0524, 0.3096, 0.4594], ["O", 0.948, 0.5107, 0.5432], ["O", 0.4166, 0.3507, 0.0382]]}, "run_times": ["r²SCAN and HSE06 on the channel's crystal in our DFT code (4 atoms): 11 s on 16 vCPUs (Intel Xeon).", "melt, quench and vibrations of the glass with PET-MAD, 6 runs (100 atoms): 1,825 to 1,915 s each on 4 vCPUs (AMD EPYC).", "r²SCAN relaxation of the glass in our DFT code, 6 runs (100 atoms): 185 to 1,062 s each on 16 vCPUs (AMD EPYC, Intel Xeon).", "levels of the glass in our DFT code, once with HSE06 and twice with dielectric-dependent PBE0, 6 runs (100 atoms): 205 to 370 s each on 16 vCPUs (AMD EPYC, Intel Xeon).", "melt and quench of the insulator on the channel with PET-MAD, 10 runs (286 atoms): 1,325 to 2,930 s each on 16 vCPUs (AMD EPYC).", "r²SCAN relaxation of the stack in our DFT code, 10 runs (376 atoms): 359 to 1,018 s each on 16 vCPUs (AMD EPYC, Intel Xeon)."]}